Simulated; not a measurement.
{"formula": "La3Pt3Bi4", "space_group": "I-43d", "property": "plasma frequency and Fermi velocity", "method": {"name": "r²SCAN+rVV10", "program": "The DFT code and BoltzTraP2 26.3.1", "known_error": "In our tests on 28 metals, its plasma frequencies missed the measured ones by 13% in the median and were mostly too high, most of all in the magnets Fe and FeSn, at 1.7 and 2.6 times the measured."}, "notes": ["BoltzTraP2 interpolated the bands from 286 irreducible k-points. The sums over the Fermi surface are at 300 K, without spin–orbit coupling. The plasma frequency is Drude's, unscreened. All electrons are taken to have one mean free path λ, which isn't calculated. Correlations that make electrons heavier are left out."], "structure": {"cell": {"a": 10.172}, "sites": [["La", "12a", 0.375, 0, 0.25], ["Pt", "12b", 0.875, 0, 0.25], ["Bi", "16c", 0.0845, 0.0845, 0.0845]], "relaxed_in": "r²SCAN+rVV10", "starting_structure": "a calculated one from the Materials Project"}, "values": {"plasma_frequency_eV": 1.63, "rms_fermi_velocity_1e5_m_per_s": 1.85, "resistivity_times_mean_free_path_1e-16_ohm_m2": 39.0}, "ground_state": {"method": "r²SCAN+rVV10", "program": "dft", "energy_above_hull_meV_per_atom": 9, "magnetic_order": "none"}, "notes_on_the_results": {"notes": ["On their own k-mesh, these sums have 0.78 states per eV and atom at the Fermi level."]}, "run_times": {"this_property": ["r²SCAN+rVV10 single point with band energies, 9 runs (20 atoms, 5×5×5 k-mesh): from 22 s (bands at 16 k-points) to 2.7 min (bands at 320 k-points) on 16 vCPUs (AMD EPYC), summing to 16 min.", "BoltzTraP2, band interpolation and Boltzmann transport, 5 runs (20 atoms): from 3 s (10 bands, 16 irreducible k-points) to 7 s (10 bands, 286 irreducible k-points) on 4 vCPUs (AMD EPYC), summing to 19 s.", "Together these used 4.3 vCPU-hours."]}}